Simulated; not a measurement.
{"formula": "CaZr2S4", "space_group": "Cmcm", "property": "plasma frequency and Fermi velocity", "method": {"name": "r²SCAN", "program": "The DFT code and BoltzTraP2 26.3.1", "known_error": "In our tests on 28 metals, its plasma frequencies missed the measured ones by 13% in the median and were mostly too high, most of all in the magnets Fe and FeSn, at 1.7 and 2.6 times the measured."}, "notes": ["BoltzTraP2 interpolated the bands from 949 irreducible k-points. The sums over the Fermi surface are at 300 K, without spin–orbit coupling. The plasma frequency is Drude's, unscreened. All electrons are taken to have one mean free path λ, which isn't calculated. Correlations that make electrons heavier are left out."], "values": {"plasma_frequency_eV": 2.32, "rms_fermi_velocity_1e5_m_per_s": 3.51, "resistivity_times_mean_free_path_1e-16_ohm_m2": 34.7, "lowest_plasma_frequency_eV": 1.46, "highest_plasma_frequency_eV": 3.24, "resistivity_times_mean_free_path_along_best_axis_1e-16_ohm_m2": 20.4, "resistivity_times_mean_free_path_along_worst_axis_1e-16_ohm_m2": 69.1}, "structure": {"cell": {"a": 3.733, "b": 12.102, "c": 12.897}, "sites": [["Ca", "4c", 0, 0.1184, 0.25], ["Zr", "8f", 0, 0.3743, 0.0625], ["S", "4a", 0, 0, 0], ["S", "4c", 0, 0.4475, 0.25], ["S", "8f", 0, 0.2713, 0.6159]], "relaxed_in": "r²SCAN", "starting_structure": "a calculated one from the Alexandria database"}, "ground_state": {"method": "r²SCAN", "program": "dft", "energy_above_hull_meV_per_atom": 66, "magnetic_order": "none"}, "notes_on_the_results": {"notes": ["The plasma frequency is 3.24 eV along a, 1.88 along b and 1.46 along c, with a root mean square of 2.32. On their own k-mesh, these sums have 0.35 states per eV and atom at the Fermi level.", "The resistivity times λ is 20.4 × 10⁻¹⁶ Ω m² along a, 43.6 along b and 69.1 along c, with a harmonic mean of 34.7."]}, "run_times": {"this_property": ["r²SCAN single point with band energies, 7 runs (14 atoms, 225 k-points): from 12 s (bands at 68 k-points) to 30 s (bands at 949 k-points) on 16 vCPUs, summing to 2.5 min.", "BoltzTraP2, band interpolation and Boltzmann transport, 4 runs (14 atoms, 6 bands): from 3 s (147 irreducible k-points) to 8 s (949 irreducible k-points) on 4 vCPUs (AMD EPYC), summing to 20 s.", "Together these used 41 vCPU-minutes."]}}